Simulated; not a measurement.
{"formula": "Cs3Lu2Cl9", "space_group": "R-3c", "property": "phonon spectrum", "method": {"name": "harmonic phonons by finite displacements in r²SCAN+rVV10", "program": "The DFT code for the forces and phonopy 4.13 for the interpolation, with our own scripts for the force constants and sums", "known_error": "In our tests of r²SCAN on insulators without moments, the highest optical frequency at Γ, without any longitudinal shift, was typically 1.3% from the measured one (91 crystals) and the entropy at 298 K 1.2% (62), with nine in ten within about 6 and 4%, but one soft polar mode was 30% too low."}, "notes": ["The force constants are from frozen waves at 4 distinct wavevectors, on a superlattice that is at least 19 Å across.", "The LO–TO splitting is from Born charges and ε∞ found by perturbation theory with r²SCAN.", "The optical frequencies at Γ are without the shift of the longitudinal modes.", "The sums over the modes are given whether or not the crystal survives to each temperature, and leave out anharmonicity and thermal expansion.", "An instability between the calculated wavevectors could be missed, as could a weak one to a uniform strain.", "The Debye temperature is that of a Debye spectrum with the same mean frequency, and can lie far from the usual one, which rests on the sound waves.", "The dispersion's lines are in the reciprocal axes of the conventional cell, and run from Γ up to the wave that doubles the primitive cell. A point with * is interpolated, which is least sure for the lowest branches, and can make a real mode imaginary. At ζ = 0 the longitudinal modes have their shift for that direction.", "Wavevectors q are in the reciprocal axes of the conventional cell.", "The remaining notes are on the crystal's structure and ground state.", "The gap of a halide in r²SCAN+rVV10 is typically 25 to 35% too narrow, by our tests."], "structure": {"cell": {"a": 12.796, "c": 18.019}, "sites": [["Cs", "18e", 0.3387, 0, 0.25], ["Lu", "12c", 0, 0, 0.1491], ["Cl", "18e", 0.8456, 0, 0.25], ["Cl", "36f", 0.0052, 0.1758, 0.4142]], "relaxed_in": "r²SCAN+rVV10", "starting_structure": "a calculated one from the Open Quantum Materials Database"}, "values": {"has_imaginary_modes": false, "highest_frequency_cm-1": 300, "optical_frequencies_at_gamma_cm-1": [36, 40, 40, 44, 44, 46, 46, 47, 48, 49, 49, 50, 52, 53, 53, 55, 57, 58, 58, 62, 64, 64, 67, 67, 69, 69, 76, 81, 81, 89, 90, 90, 92, 93, 93, 94, 94, 98, 99, 102, 103, 104, 106, 106, 117, 118, 118, 118, 118, 120, 120, 133, 135, 147, 147, 149, 149, 187, 187, 188, 188, 202, 207, 211, 211, 211, 211, 248, 252, 267, 267, 271, 271, 281, 282, 283, 283, 284, 284, 295, 297], "highest_longitudinal_frequency_at_gamma_cm-1": 298, "frequencies_at_zone_boundary_cm-1": {"q = (1/2, 0, 1/2)": [26, 26, 26, 26, 40, 40, 42, 42, 45, 45, 48, 48, 49, 49, 50, 50, 51, 51, 55, 55, 60, 60, 62, 62, 68, 68, 68, 68, 70, 70, 84, 84, 86, 86, 90, 90, 94, 94, 95, 95, 97, 97, 102, 102, 110, 110, 112, 112, 114, 114, 118, 118, 125, 125, 134, 134, 148, 148, 150, 150, 187, 187, 188, 188, 207, 207, 212, 212, 215, 215, 250, 250, 269, 269, 273, 273, 278, 278, 284, 284, 294, 294, 296, 296], "q = (0, 1/2, 1)": [28, 31, 32, 34, 34, 37, 37, 44, 44, 46, 46, 47, 49, 49, 50, 50, 50, 53, 57, 58, 59, 62, 63, 64, 64, 65, 66, 66, 70, 72, 81, 83, 85, 89, 91, 91, 93, 93, 94, 94, 95, 98, 103, 104, 108, 108, 112, 113, 113, 114, 119, 121, 122, 125, 135, 136, 146, 148, 149, 151, 187, 187, 188, 188, 204, 207, 211, 213, 213, 222, 248, 250, 267, 270, 273, 274, 274, 281, 285, 286, 290, 291, 295, 300], "q = (0, 0, 3/2)": [35, 35, 35, 35, 36, 36, 43, 43, 43, 43, 46, 46, 46, 46, 46, 46, 52, 52, 59, 59, 59, 59, 64, 64, 66, 66, 66, 66, 73, 73, 81, 81, 87, 87, 87, 87, 93, 93, 93, 93, 97, 97, 107, 107, 110, 110, 113, 113, 113, 113, 120, 120, 120, 120, 136, 136, 149, 149, 149, 149, 187, 187, 187, 187, 212, 212, 212, 212, 213, 213, 251, 251, 268, 268, 268, 268, 288, 288, 288, 288, 288, 288, 293, 293]}, "dispersion_cm-1": {"(ζ, 0, 0)": {"ζ = 0": [0, 0, 0, 36, 40, 40, 44, 44, 46, 46, 47, 47, 49, 49, 50, 52, 53, 53, 55, 57, 58, 58, 62, 64, 67, 67, 69, 69, 74, 76, 81, 81, 89, 90, 92, 92, 93, 93, 94, 95, 98, 99, 102, 103, 104, 106, 106, 117, 117, 118, 118, 118, 120, 126, 133, 135, 147, 149, 149, 154, 187, 187, 188, 188, 202, 207, 211, 211, 211, 216, 248, 252, 267, 267, 271, 281, 282, 282, 283, 283, 284, 295, 297, 298], "ζ = 3/4*": [26, 28, 30, 34, 38, 40, 41, 42, 43, 46, 46, 47, 47, 48, 49, 50, 50, 53, 56, 58, 60, 61, 62, 63, 65, 66, 68, 68, 71, 71, 82, 84, 84, 89, 90, 91, 91, 93, 94, 95, 95, 102, 102, 104, 107, 108, 111, 113, 114, 116, 118, 122, 122, 123, 135, 136, 147, 148, 149, 151, 187, 187, 187, 188, 205, 210, 211, 212, 212, 222, 249, 251, 268, 268, 269, 273, 280, 283, 283, 287, 290, 294, 294, 295], "ζ = 3/2": [28, 31, 32, 34, 34, 37, 37, 44, 44, 46, 46, 47, 49, 49, 50, 50, 50, 53, 57, 58, 59, 62, 63, 64, 64, 65, 66, 66, 70, 72, 81, 83, 85, 89, 91, 91, 93, 93, 94, 94, 95, 98, 103, 104, 108, 108, 112, 113, 113, 114, 119, 121, 122, 125, 135, 136, 146, 148, 149, 151, 187, 187, 188, 188, 204, 207, 211, 213, 213, 222, 248, 250, 267, 270, 273, 274, 274, 281, 285, 286, 290, 291, 295, 300]}, "(ζ, ζ, 0)": {"ζ = 0": [0, 0, 0, 36, 40, 40, 44, 44, 46, 46, 47, 47, 49, 49, 50, 52, 53, 53, 55, 57, 58, 58, 62, 64, 67, 67, 69, 69, 74, 76, 81, 81, 89, 90, 92, 92, 93, 93, 94, 95, 98, 99, 102, 103, 104, 106, 106, 117, 117, 118, 118, 118, 120, 126, 133, 135, 147, 149, 149, 154, 187, 187, 188, 188, 202, 207, 211, 211, 211, 216, 248, 252, 267, 267, 271, 281, 282, 282, 283, 283, 284, 295, 297, 298], "ζ = 1/3*": [22, 25, 33, 34, 35, 39, 41, 43, 44, 45, 47, 48, 48, 49, 50, 51, 52, 53, 55, 56, 59, 60, 62, 63, 65, 66, 68, 69, 70, 74, 82, 82, 84, 91, 91, 91, 93, 94, 94, 94, 95, 100, 103, 103, 105, 108, 110, 113, 115, 116, 118, 120, 124, 125, 134, 135, 147, 148, 149, 152, 187, 187, 187, 188, 204, 207, 212, 212, 213, 218, 249, 250, 268, 269, 274, 275, 276, 276, 286, 286, 290, 293, 295, 300], "ζ = 1/2": [28, 31, 32, 34, 34, 37, 37, 44, 44, 46, 46, 47, 49, 49, 50, 50, 50, 53, 57, 58, 59, 62, 63, 64, 64, 65, 66, 66, 70, 72, 81, 83, 85, 89, 91, 91, 93, 93, 94, 94, 95, 98, 103, 104, 108, 108, 112, 113, 113, 114, 119, 121, 122, 125, 135, 136, 146, 148, 149, 151, 187, 187, 188, 188, 204, 207, 211, 213, 213, 222, 248, 250, 267, 270, 273, 274, 274, 281, 285, 286, 290, 291, 295, 300]}, "(0, 0, ζ)": {"ζ = 0": [0, 0, 0, 36, 40, 40, 44, 44, 46, 46, 47, 48, 49, 49, 50, 52, 53, 53, 57, 58, 58, 58, 62, 64, 64, 67, 67, 69, 69, 77, 81, 81, 89, 90, 90, 92, 93, 93, 94, 94, 98, 99, 102, 103, 106, 106, 117, 117, 117, 118, 118, 120, 120, 121, 133, 135, 147, 147, 149, 149, 187, 187, 188, 188, 207, 211, 211, 211, 211, 233, 248, 252, 267, 267, 271, 271, 282, 283, 283, 284, 284, 290, 295, 297], "ζ = 3/4*": [20, 20, 31, 34, 41, 41, 42, 42, 44, 44, 45, 47, 47, 48, 49, 51, 51, 52, 58, 58, 60, 60, 62, 62, 64, 64, 66, 70, 70, 73, 84, 84, 88, 88, 88, 90, 92, 92, 96, 96, 96, 100, 100, 108, 109, 110, 110, 112, 112, 119, 119, 119, 122, 122, 135, 136, 147, 147, 150, 150, 187, 187, 188, 188, 205, 210, 210, 212, 212, 227, 250, 252, 267, 267, 271, 271, 281, 281, 284, 289, 289, 290, 293, 296], "ζ = 3/2": [35, 35, 35, 35, 36, 36, 43, 43, 43, 43, 46, 46, 46, 46, 46, 46, 52, 52, 59, 59, 59, 59, 64, 64, 66, 66, 66, 66, 73, 73, 81, 81, 87, 87, 87, 87, 93, 93, 93, 93, 97, 97, 107, 107, 110, 110, 113, 113, 113, 113, 120, 120, 120, 120, 136, 136, 149, 149, 149, 149, 187, 187, 187, 187, 212, 212, 212, 212, 213, 213, 251, 251, 268, 268, 268, 268, 288, 288, 288, 288, 288, 288, 293, 293]}}, "density_of_states": {"bin_width_cm-1": 20, "percent_of_modes": [1, 7, 18, 10, 14, 12, 5, 5, 0, 5, 7, 0, 2, 6, 8]}, "mean_frequency_cm-1": 128, "mean_frequency_by_element_cm-1": {"Cs": 52, "Lu": 108, "Cl": 157}, "debye_temperature_of_the_mean_frequency_K": 245, "widest_gap_cm-1": 33, "branch_groups": [{"branches": 54, "range_cm-1": [0, 126], "kinetic_energy_percent": {"Cl": 50, "Cs": 33, "Lu": 17}}, {"branches": 2, "range_cm-1": [133, 136], "kinetic_energy_percent": {"Cl": 89, "Lu": 10}}, {"branches": 4, "range_cm-1": [146, 154], "kinetic_energy_percent": {"Cl": 89, "Lu": 10}}, {"branches": 4, "range_cm-1": [187, 188], "kinetic_energy_percent": {"Cl": 99}}, {"branches": 6, "range_cm-1": [202, 233], "kinetic_energy_percent": {"Cl": 90}}, {"branches": 2, "range_cm-1": [248, 252], "kinetic_energy_percent": {"Cl": 91}}, {"branches": 12, "range_cm-1": [267, 300], "kinetic_energy_percent": {"Cl": 87, "Lu": 13}}], "zero_point_energy_meV_per_atom": 23.8, "vibrational_free_energy_meV_per_atom": {"50 K": 22, "100 K": 15, "200 K": -13, "298 K": -52, "600 K": -217, "1000 K": -494}, "vibrational_entropy_J_per_K_mol_atoms": {"50 K": 8.6, "100 K": 19.2, "200 K": 33.7, "298 K": 43.0, "600 K": 60.1, "1000 K": 72.7}, "isochoric_heat_capacity_J_per_K_mol_atoms": {"50 K": 12.0, "100 K": 18.5, "200 K": 22.8, "298 K": 23.9, "600 K": 24.7, "1000 K": 24.8}, "isochoric_specific_heat_at_298_K_J_per_g_K": 0.313, "mean_on_site_force_constant_N_per_m": {"Cs": 23, "Lu": 191, "Cl": 65}, "rms_displacement_along_one_axis_at_298_K_Å": {"Cs": 0.163, "Lu": 0.126, "Cl": 0.157}, "rms_displacement_along_one_axis_at_0_K_Å": {"Cs": 0.051, "Lu": 0.039, "Cl": 0.064}, "rms_displacement_by_axis_at_298_K_Å": {"Cs": {"c": 0.172, "perpendicular to c": 0.159}, "Lu": {"c": 0.129, "perpendicular to c": 0.124}, "Cl": {"c": 0.159, "perpendicular to c": 0.156}}}, "ground_state": {"method": "r²SCAN+rVV10", "program": "dft", "energy_above_hull_meV_per_atom": 0, "magnetic_order": "none"}, "notes_on_the_results": {"notes": ["The zone's boundary is listed only where a wave doubles the cell. The softest mode there has 38% of its kinetic energy on Cs, 35% on Lu and 27% on Cl. Cs moves furthest."]}, "run_times": {"this_property": ["r²SCAN+rVV10 single point (28 atoms, 16 k-points): 24 s on 4 vCPUs (AMD EPYC).", "r²SCAN+rVV10 single point, 68 runs: from 15 s (28 atoms, 16 k-points) to 40 s (56 atoms, 8 k-points) on 16 vCPUs, summing to 30 min.", "r²SCAN DFPT permittivity and Born charges with their ground state (28 atoms, 3×3×3 k-mesh, further k-points of its own for the field's response): 25 s on 16 vCPUs (AMD EPYC).", "phonopy, phonon spectrum and thermal properties from given force constants (28 atoms): 4 s on 4 vCPUs (AMD EPYC).", "phonopy, phonon density of states from given force constants (28 atoms): 3 s on 4 vCPUs (AMD EPYC).", "phonopy, phonon dispersion from given force constants (28 atoms): 2 s on 4 vCPUs (AMD EPYC).", "Together these used 8.2 vCPU-hours."]}}